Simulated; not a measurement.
{"formula": "BaV(PO4)2", "space_group": "C2/m", "property": "surface energy and band edges", "of": {"face": "(1 1 -2)", "termination": "O, with O at 0.30 Å and 2 O at 1.01 Å beneath it as cut"}, "method": {"name": "r²SCAN+U (U = 1 eV on V) on a slab", "program": "dft"}, "notes": ["The cut breaks 11.0 Ba–O (2.78 to 3.09 Å) and 3.7 V–O (1.96 Å) bonds per nm², for the two new faces together.", "In the slab, the orbitals that have a U started from the crystal's own filling. The free atoms were slightly shaken. The outer ions' other fillings weren't searched, and one may lie lower.", "The slab is bare and stoichiometric. A learned potential (PET-OMat) chose its cut and starting positions, from which r²SCAN+U relaxed it.", "The remaining notes are on the crystal's structure and ground state.", "r²SCAN+U can choose the wrong magnetic order, or give one to a crystal that really has none.", "A U can give moments to a compound with one d electron that really has none, as it does the metal SrVO₃, and VO₂, whose ions really pair."], "caution": "Some of these results are doubtful; see the notes after them.", "structure": {"cell": {"a": 8.104, "b": 5.202, "c": 7.749, "beta": 95.49}, "sites": [["Ba", "2a", 0, 0, 0], ["V", "2c", 0, 0, 0.5], ["P", "4i", 0.3699, 0, 0.7046], ["O", "4i", 0.2246, 0, 0.5596], ["O", "4i", 0.3151, 0, 0.8858], ["O", "8j", 0.0254, 0.257, 0.3192]], "relaxed_in": "r²SCAN+U (U = 1 eV on V)", "starting_structure": "a calculated one, made by putting other elements into a structure from the Materials Project or the Crystallography Open Database and relaxing it with the learned potential PET-OMat", "slab": {"atoms": 96, "thickness_A": 11.9, "surface_cell": {"a": 9.63, "b": 11.46, "gamma": 97.2}}}, "values": {"surface_energy_J_per_m2": null, "ionisation_energy_eV": null, "electron_affinity_eV": null}, "ground_state": {"method": "r²SCAN+U", "program": "dft", "energy_above_hull_meV_per_atom": 0, "magnetic_order": "antiferromagnetic"}, "notes_on_the_results": {"notes": ["The slab, or the cell that it's set against, may not have kept the crystal's state of spins and orbitals. So its figures are unreliable, and none is given as a value."], "on_the_method": {"known_error": "None applies, since it gives no value."}}, "run_times": {"this_property": ["The learned potential PET-OMat, first guess at the structure, which DFT may not use (24 atoms): 13 s on 4 vCPUs (AMD EPYC).", "The learned potential PET-OMat, screening and relaxations of candidate slabs, 4 runs: from 3.3 min (at most 96 atoms, 1 face) to 17 min (at most 96 atoms, 11 faces) on 16 vCPUs (AMD EPYC), summing to 35 min.", "r²SCAN+U relaxation in a fixed cell, 7 runs (spin-polarised): from 48 s (24 atoms, 54 k-points, 7 steps) to 4.3 min (96 atoms, 4 k-points, cell with vacuum, 9 steps) on 16 vCPUs (AMD EPYC), summing to 20 min.", "r²SCAN+U single point, 8 runs (spin-polarised): from 17 s (24 atoms, 54 k-points) to 3.3 min (120 atoms, 9 k-points, cell with vacuum) on 16 vCPUs, summing to 11 min.", "r²SCAN+U single point with band energies, 2 runs (spin-polarised): 11 s (24 atoms, 32 k-points, bands at 1 k-point) and 5.9 min (120 atoms, 9 k-points, bands at 14 k-points, cell with vacuum) on 16 vCPUs (AMD EPYC).", "HSE06 single point with band energies (24 atoms, 32 k-points, bands at 1 k-point, spin-polarised): 69 s on 16 vCPUs (AMD EPYC).", "HSE06 single point (72 atoms, 4 k-points, spin-polarised, cell with vacuum): 91 min on 32 vCPUs (AMD EPYC).", "Together these used 68 vCPU-hours.", "These runs were for 3 cuts of its faces together."]}}